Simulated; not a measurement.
{"material": "amorphous SiO₂/largely crystalline HfO₂ with an oxide layer of 75% Zr and 25% Ge", "family": "dipole layers between amorphous silica and largely crystalline hafnia", "design": {"dopant": "Zr", "codopant": "Ge", "share": 25}, "added_cations_1e14_per_cm2": {"Ge": 1.81, "Zr": 5.44}, "method": "Learned potentials made this structure. NEP89 quenched the two films, and PET-MAD relaxed them, and then, with every mass set to 25 u, melted the middle of the stack at 5000 K, held it at 3200 K for 4.5 ps, cooled it to 1400 K in 9 ps and then to 100 K, and relaxed it. r²SCAN at 500 eV (PAW, Γ point, dipole correction) then relaxed it for up to 12 steps, towards 0.12 eV/Å. Atoms tagged 0 stayed where the potentials put them, and those tagged 2 moved as one body. The undoped stacks' and crystalline oxides' values were calculated beforehand in the DFT code, with the same PAW files. A threshold shift is the vacuum step of a blank, which is the same stack with a layer of HfO₂, less this stack's.", "check_against_measurements": "This method missed its check: for six elements, differences between mean shifts were 0.32 V off, where 0.25 was allowed and predicting no change gives 0.44. That supports a large change's direction, and not its size. The other quantities are unchecked. No measured shift was compared for Ge. No measured shift was compared for Zr.", "limits": "There is no silicon channel, gate metal or fixed charge, and the layer was put at the interface by hand. The potentials have no explicit long-range electrostatics. PET-MAD's energies favour large dipoles more than r²SCAN's do, so it probably exaggerates differences between layers. The slab's free faces can set its gap. The melt's height is fixed by an assumed volume for each oxide, which the added thickness mostly repeats.", "note": "This is one small glass. Its step scatters from glass to glass by 0.6 to 1.2 V, depending on the layer, so only the mean of many is a prediction. A state's shares are as the DFT code divides it among the atoms, and another division would give other shares.", "zero_of_the_shifts": "The blank only adds HfO₂ to HfO₂, which should shift nothing, yet its vacuum step lies 0.26 ± 0.05 V from that of the stack with no layer, for an unknown cause. So the zero of these shifts is unsure by about that much, and those from the blank were mostly more negative than the measured ones. This layer's mean shift is negative from the blank and positive from the stack with no layer, so the calculation doesn't show which way it moves a threshold.", "threshold_shift_of_all_cells_V": {"mean": -0.097, "standard_error": 0.07, "cells": 127, "mean_from_the_stack_with_no_layer": 0.168}, "r2SCAN": {"vacuum_step_hafnia_less_silica_eV": -1.768, "slab_gap_eV": 3.632, "highest_filled_state_shares": {"O": 0.96, "Si": 0.03, "Hf": 0.0, "Zr": 0.01, "Ge": 0.0}, "lowest_empty_state_shares": {"O": 0.42, "Si": 0.0, "Hf": 0.51, "Zr": 0.03, "Ge": 0.04}, "threshold_shift_V": 0.8, "largest_force_left_eV_per_angstrom": 0.069, "dopants": {"Ge": {"effective_coordination_number": 3.92, "oxygen_bond_angstrom": 1.755, "share_of_its_oxygens_on_Si": 0.12, "share_of_its_oxygens_on_Hf": 0.62}, "Zr": {"effective_coordination_number": 4.86, "oxygen_bond_angstrom": 2.058, "share_of_its_oxygens_on_Si": 0.52, "share_of_its_oxygens_on_Hf": 0.36}}, "Si_O_Si_bridges": 41, "oxygens_on_one_Si": 14, "O_O_bonds": 0}, "structure_from_the_learned_potentials": {"cell_angstrom": [10.5, 10.5, 29.0], "elements": "O O O Si O O Si O O Si Si Si O O Si Si O Si O Si O Si Si Si O O Si O Si O O O Si Si O O Si O O Si O O Si O O O O O O O O O O Si O Si Si O O Si O O O O O O O O Si O O O O Hf Hf O O O O O O O O Hf Hf O O Hf O O O Hf O O O O Hf Hf O O O O Hf O Hf O O O Hf O Hf Hf O O O O O Hf Hf Hf O O O Hf Hf O O Hf O Hf O O O Hf O Hf O O O O Hf O Hf O Zr Zr O Zr Zr Zr O Ge Ge O O O O O Zr O O O O O O O O O", "tags": "011011110011110001000010000011011101011110111101000011001110011110001010212112212221211212111111112222111222212212111221122122111222221121122211111111111111111111111111", "positions_angstrom": [[9.99, 1.163, 5.27], [7.233, 3.49, 12.978], [6.942, 0.131, 11.131], [6.334, 0.602, 7.06], [0.045, 8.131, 9.139], [1.458, 1.807, 16.572], [7.856, 4.389, 11.808], [0.013, 7.542, 11.728], [8.33, 4.993, 7.763], [7.31, 4.896, 9.027], [10.443, 1.77, 9.174], [4.151, 8.368, 9.812], [9.052, 9.604, 10.315], [2.599, 1.216, 11.609], [10.016, 8.405, 7.651], [2.273, 7.023, 6.88], [2.165, 5.665, 5.982], [6.764, 7.045, 11.011], [5.89, 4.426, 8.346], [10.462, 2.546, 6.059], [2.137, 4.033, 8.052], [7.879, 7.685, 5.837], [3.199, 4.724, 11.874], [8.198, 4.75, 6.146], [9.816, 9.944, 7.15], [5.176, 10.099, 6.508], [4.969, 8.501, 6.73], [7.59, 0.715, 6.042], [0.215, 1.855, 15.463], [7.287, 6.424, 9.602], [8.616, 7.689, 7.274], [1.686, 4.022, 12.127], [0.353, 4.229, 11.139], [10.355, 8.692, 10.634], [2.608, 6.528, 8.405], [7.664, 3.905, 10.253], [9.007, 10.452, 5.825], [3.215, 6.079, 12.673], [3.423, 4.77, 10.272], [7.913, 0.162, 9.808], [1.177, 9.582, 11.227], [3.49, 7.952, 6.286], [7.086, 9.568, 12.405], [7.632, 8.131, 11.82], [8.887, 1.406, 9.476], [10.132, 0.381, 15.368], [8.546, 9.016, 5.073], [0.225, 2.882, 10.301], [6.987, 0.029, 8.425], [0.841, 7.789, 6.93], [8.214, 6.169, 5.303], [1.482, 3.083, 5.699], [5.379, 7.812, 10.75], [8.154, 3.658, 16.263], [6.249, 7.796, 5.992], [5.566, 3.624, 6.948], [2.262, 5.182, 9.203], [8.108, 10.049, 13.559], [1.186, 0.723, 9.332], [2.477, 4.132, 6.467], [10.492, 2.224, 7.642], [9.487, 4.598, 11.928], [5.664, 9.233, 13.131], [3.561, 9.95, 9.836], [4.194, 3.641, 12.618], [5.664, 2.043, 7.26], [4.088, 3.887, 6.319], [4.992, 8.235, 8.319], [2.209, 0.14, 10.467], [6.736, 4.058, 5.899], [0.883, 5.335, 10.065], [9.41, 3.754, 5.716], [3.506, 0.441, 21.913], [1.27, 2.182, 18.582], [2.094, 5.698, 22.398], [0.672, 5.983, 16.636], [4.629, 9.002, 19.289], [8.715, 2.199, 23.877], [8.717, 9.195, 23.879], [2.254, 5.564, 20.276], [0.979, 0.448, 22.112], [6.23, 3.949, 22.113], [0.657, 9.199, 23.924], [8.442, 7.336, 19.707], [10.01, 0.447, 23.505], [3.446, 6.158, 16.367], [7.065, 7.722, 18.267], [2.095, 9.198, 22.398], [4.712, 5.86, 19.69], [8.716, 5.699, 23.88], [2.705, 0.498, 18.413], [8.692, 4.148, 19.784], [7.911, 2.205, 20.124], [10.021, 5.793, 20.272], [7.613, 9.174, 20.356], [4.928, 1.048, 16.944], [3.525, 7.396, 19.833], [6.057, 2.265, 18.013], [8.758, 7.442, 21.92], [3.465, 9.195, 23.871], [8.758, 0.443, 21.922], [0.656, 2.199, 23.926], [3.211, 0.158, 16.323], [4.902, 2.378, 19.745], [2.011, 7.466, 15.763], [6.231, 0.45, 22.112], [3.505, 3.945, 21.915], [0.977, 3.948, 22.11], [4.758, 7.448, 23.5], [1.918, 7.42, 18.53], [7.346, 9.199, 22.405], [2.093, 2.199, 22.397], [9.844, 8.731, 19.126], [5.904, 2.198, 23.926], [6.164, 0.447, 19.114], [7.426, 5.602, 20.288], [2.37, 2.328, 20.245], [4.758, 0.447, 23.498], [10.01, 3.947, 23.504], [0.79, 5.624, 18.762], [10.479, 0.722, 19.031], [0.98, 7.447, 22.112], [6.231, 7.449, 22.114], [3.798, 4.127, 19.772], [4.758, 3.947, 23.499], [5.905, 5.697, 23.927], [4.274, 8.921, 16.473], [8.443, 0.275, 19.517], [10.475, 3.666, 18.853], [7.345, 2.199, 22.404], [3.463, 2.196, 23.868], [3.465, 5.699, 23.869], [0.658, 5.697, 23.924], [10.01, 7.447, 23.504], [2.41, 4.118, 18.054], [1.128, 9.386, 18.675], [3.507, 7.443, 21.913], [6.708, 3.172, 15.688], [2.317, 9.272, 20.321], [8.755, 3.946, 21.922], [7.346, 5.698, 22.406], [5.905, 9.2, 23.926], [4.117, 0.425, 19.896], [1.59, 9.295, 16.675], [6.104, 9.278, 17.707], [2.674, 2.199, 13.314], [9.333, 7.939, 15.824], [5.116, 8.081, 14.632], [1.934, 7.659, 12.49], [5.706, 4.227, 14.109], [9.498, 2.802, 16.002], [9.445, 6.335, 16.394], [3.603, 4.462, 16.662], [9.184, 6.056, 18.119], [6.646, 8.937, 15.714], [7.972, 0.007, 17.483], [3.124, 8.348, 14.199], [7.813, 3.523, 17.884], [8.548, 9.701, 15.474], [3.276, 0.784, 14.485], [8.426, 5.144, 15.64], [4.867, 3.936, 17.798], [6.851, 5.705, 11.972], [0.871, 2.392, 14.104], [0.998, 7.04, 14.198], [3.85, 3.61, 15.163], [2.921, 7.692, 10.622], [5.66, 6.11, 14.512]]}, "structure_after_r2SCAN": {"cell_angstrom": [10.5, 10.5, 29.0], "elements": "O O O Si O O Si O O Si Si Si O O Si Si O Si O Si O Si Si Si O O Si O Si O O O Si Si O O Si O O Si O O Si O O O O O O O O O O Si O Si Si O O Si O O O O O O O O Si O O O O Hf Hf O O O O O O O O Hf Hf O O Hf O O O Hf O O O O Hf Hf O O O O Hf O Hf O O O Hf O Hf Hf O O O O O Hf Hf Hf O O O Hf Hf O O Hf O Hf O O O Hf O Hf O O O O Hf O Hf O Zr Zr O Zr Zr Zr O Ge Ge O O O O O Zr O O O O O O O O O", "tags": "011011110011110001000010000011011101011110111101000011001110011110001010212112212221211212111111112222111222212212111221122122111222221121122211111111111111111111111111", "positions_angstrom": [[9.99, 1.163, 5.27], [7.269, 3.438, 12.935], [6.845, 0.125, 11.059], [6.334, 0.602, 7.06], [0.026, 8.176, 9.146], [1.361, 1.826, 16.324], [7.875, 4.364, 11.783], [-0.042, 7.582, 11.713], [8.33, 4.993, 7.763], [7.31, 4.896, 9.027], [10.437, 1.775, 9.172], [4.119, 8.339, 9.786], [9.008, 9.626, 10.36], [2.623, 1.27, 11.487], [10.016, 8.405, 7.651], [2.273, 7.023, 6.88], [2.165, 5.665, 5.982], [6.719, 7.007, 11.013], [5.89, 4.426, 8.346], [10.462, 2.546, 6.059], [2.137, 4.033, 8.052], [7.879, 7.685, 5.837], [3.215, 4.793, 11.832], [8.198, 4.75, 6.146], [9.816, 9.944, 7.15], [5.176, 10.099, 6.508], [4.969, 8.501, 6.73], [7.59, 0.715, 6.042], [0.113, 1.86, 15.222], [7.3, 6.411, 9.623], [8.616, 7.689, 7.274], [1.698, 4.109, 12.1], [0.353, 4.241, 11.118], [10.328, 8.74, 10.632], [2.608, 6.528, 8.405], [7.681, 3.89, 10.232], [9.007, 10.452, 5.825], [3.266, 6.135, 12.654], [3.421, 4.816, 10.236], [7.89, 0.176, 9.799], [1.163, 9.616, 11.223], [3.49, 7.952, 6.286], [6.948, 9.574, 12.332], [7.542, 8.127, 11.816], [8.883, 1.41, 9.479], [9.986, 0.402, 15.196], [8.546, 9.016, 5.073], [0.241, 2.863, 10.324], [6.987, 0.029, 8.425], [0.841, 7.789, 6.93], [8.214, 6.169, 5.303], [1.482, 3.083, 5.699], [5.312, 7.71, 10.724], [8.062, 3.644, 16.052], [6.249, 7.796, 5.992], [5.566, 3.624, 6.948], [2.242, 5.185, 9.184], [7.942, 10.128, 13.469], [1.16, 0.7, 9.294], [2.477, 4.132, 6.467], [10.492, 2.224, 7.642], [9.494, 4.619, 11.91], [5.516, 9.217, 13.018], [3.543, 9.923, 9.798], [4.213, 3.674, 12.492], [5.664, 2.043, 7.26], [4.088, 3.887, 6.319], [4.992, 8.235, 8.319], [2.202, 0.141, 10.417], [6.736, 4.058, 5.899], [0.85, 5.337, 10.023], [9.41, 3.754, 5.716], [3.324, 0.481, 21.661], [1.134, 2.228, 18.322], [1.911, 5.737, 22.146], [0.524, 5.928, 16.42], [4.447, 9.076, 19.119], [8.532, 2.239, 23.626], [8.534, 9.235, 23.627], [2.086, 5.622, 20.026], [0.796, 0.488, 21.861], [6.047, 3.989, 21.861], [0.474, 9.238, 23.673], [8.269, 7.377, 19.454], [9.828, 0.487, 23.253], [3.354, 6.202, 16.195], [6.882, 7.731, 18.037], [1.912, 9.237, 22.146], [4.533, 5.931, 19.454], [8.533, 5.739, 23.628], [2.531, 0.524, 18.2], [8.55, 4.196, 19.547], [7.746, 2.254, 19.886], [9.854, 5.862, 20.035], [7.427, 9.21, 20.108], [4.755, 1.079, 16.811], [3.334, 7.455, 19.579], [5.958, 2.294, 17.795], [8.576, 7.482, 21.669], [3.282, 9.235, 23.619], [8.576, 0.483, 21.67], [0.474, 2.238, 23.674], [3.077, 0.161, 16.126], [4.773, 2.446, 19.531], [1.866, 7.47, 15.672], [6.048, 0.49, 21.861], [3.323, 3.985, 21.663], [0.795, 3.987, 21.858], [4.576, 7.487, 23.248], [1.75, 7.463, 18.218], [7.164, 9.238, 22.154], [1.91, 2.238, 22.146], [9.637, 8.824, 18.886], [5.722, 2.238, 23.674], [6.017, 0.499, 18.933], [7.264, 5.637, 20.04], [2.232, 2.348, 19.996], [4.575, 0.486, 23.246], [9.828, 3.987, 23.252], [0.625, 5.655, 18.533], [10.322, 0.792, 18.778], [0.797, 7.487, 21.86], [6.049, 7.489, 21.863], [3.664, 4.18, 19.537], [4.576, 3.987, 23.247], [5.722, 5.737, 23.675], [4.143, 8.934, 16.358], [8.3, 0.313, 19.307], [10.358, 3.71, 18.675], [7.162, 2.239, 22.153], [3.281, 2.236, 23.616], [3.283, 5.739, 23.618], [0.476, 5.736, 23.673], [9.828, 7.487, 23.252], [2.307, 4.136, 17.81], [0.933, 9.453, 18.434], [3.325, 7.483, 21.661], [6.607, 3.106, 15.546], [2.076, 9.262, 20.08], [8.573, 3.986, 21.67], [7.163, 5.738, 22.155], [5.722, 9.24, 23.674], [3.963, 0.534, 19.661], [1.426, 9.361, 16.458], [5.933, 9.316, 17.551], [2.652, 2.246, 13.191], [9.244, 7.95, 15.606], [4.986, 8.053, 14.525], [1.888, 7.669, 12.44], [5.687, 4.251, 13.952], [9.44, 2.85, 15.79], [9.312, 6.331, 16.139], [3.533, 4.506, 16.461], [9.038, 6.109, 17.874], [6.508, 8.94, 15.563], [7.791, 0.089, 17.281], [2.979, 8.418, 14.139], [7.741, 3.55, 17.668], [8.406, 9.724, 15.344], [3.256, 0.813, 14.314], [8.279, 5.132, 15.408], [4.794, 3.996, 17.599], [6.824, 5.656, 11.975], [0.776, 2.339, 13.848], [0.943, 6.953, 14.079], [3.774, 3.647, 14.975], [2.861, 7.694, 10.585], [5.592, 6.109, 14.451]]}, "run_times": ["melt and quench of 2 cells with the learned potential PET-MAD, 64 runs (168 atoms): 2,061 to 4,903 s each on 4 vCPUs (AMD EPYC, Intel Xeon).", "r²SCAN relaxation, 128 runs (168 atoms): 101 to 600 s each on 16 vCPUs (AMD EPYC, Intel Xeon).", "HSE06 single point, 4 runs (168 atoms): 434 to 776 s each on 16 vCPUs (AMD EPYC, Intel Xeon)."]}